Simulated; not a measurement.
{"formula": "ZrNi3", "space_group": "P6_3/mmc", "property": "phonon spectrum", "method": {"name": "harmonic phonons by finite displacements in r²SCAN", "program": "The DFT code for the forces and phonopy 4.13 for the interpolation, with our own scripts for the force constants and sums", "known_error": "In our tests on crystals that r²SCAN makes metals without moments, the entropy at 298 K was typically 2% from the measured one and at worst 13% too low (13 crystals), the highest optical frequency at Γ, without any longitudinal shift, typically 4% and at worst 14% (14), and the zone's boundary wasn't tested."}, "notes": ["The force constants are from frozen waves at 6 distinct wavevectors, on a superlattice that is at least 10 Å across.", "The electrons are smeared by 0.15 eV, which weakens any anomaly that comes from the Fermi surface.", "The sums over the modes are given whether or not the crystal survives to each temperature, and leave out anharmonicity, thermal expansion and the electrons' part.", "The k-points can move a metal's low modes far: in our tests a denser mesh raised one by half in one metal, and made a large imaginary one real in another.", "An instability that the Fermi surface causes between the calculated wavevectors could be missed, as could a weak one to a uniform strain.", "The Debye temperature is that of a Debye spectrum with the same mean frequency, and can lie far from the usual one, which rests on the sound waves.", "The dispersion's lines are in the reciprocal axes of the conventional cell, and run from Γ up to the wave that doubles the primitive cell. A point with * is interpolated, which is least sure for the lowest branches, and can make a real mode imaginary."], "values": {"has_imaginary_modes": false, "highest_frequency_cm-1": 264, "optical_frequencies_at_gamma_cm-1": [127, 127, 140, 171, 171, 175, 175, 186, 191, 191, 196, 220, 227, 227, 239, 244, 244, 250, 256, 256, 263], "frequencies_at_zone_boundary_cm-1": {"M": [88, 98, 104, 116, 150, 152, 157, 163, 175, 184, 188, 196, 202, 205, 220, 226, 226, 234, 238, 241, 241, 245, 248, 250], "A": [109, 109, 109, 109, 163, 163, 168, 168, 168, 168, 193, 193, 193, 193, 203, 203, 208, 208, 257, 257, 262, 262, 262, 262], "L": [110, 110, 127, 127, 164, 164, 170, 170, 179, 179, 190, 190, 200, 200, 202, 202, 227, 227, 246, 246, 254, 254, 257, 257]}, "dispersion_cm-1": {"(ζ, 0, 0)": {"ζ = 0": [0, 0, 0, 127, 127, 140, 171, 171, 175, 175, 186, 191, 191, 197, 221, 227, 227, 239, 244, 244, 250, 256, 256, 263], "ζ = 1/8*": [26, 29, 55, 128, 133, 139, 170, 170, 170, 175, 182, 192, 195, 199, 220, 227, 228, 239, 243, 244, 249, 255, 255, 261], "ζ = 1/4*": [52, 55, 104, 127, 134, 146, 160, 168, 168, 175, 180, 196, 199, 203, 220, 226, 230, 239, 240, 242, 247, 250, 252, 258], "ζ = 3/8*": [77, 77, 122, 122, 139, 154, 156, 164, 172, 175, 184, 199, 201, 205, 220, 226, 232, 235, 237, 241, 242, 248, 249, 253], "ζ = 1/2": [88, 98, 104, 116, 150, 152, 157, 163, 175, 184, 188, 196, 202, 205, 220, 226, 226, 234, 238, 241, 241, 245, 248, 250]}, "(ζ, ζ, 0)": {"ζ = 0": [0, 0, 0, 127, 127, 140, 171, 171, 175, 175, 186, 191, 191, 197, 221, 227, 227, 239, 244, 244, 250, 256, 256, 263], "ζ = 1/6*": [60, 66, 112, 133, 135, 144, 153, 163, 171, 178, 182, 195, 202, 203, 219, 228, 231, 239, 239, 241, 247, 247, 251, 256], "ζ = 1/4*": [89, 95, 123, 124, 137, 141, 157, 159, 181, 184, 191, 192, 200, 205, 221, 230, 233, 234, 235, 238, 241, 242, 249, 251], "ζ = 1/3*": [111, 111, 118, 118, 126, 135, 160, 160, 189, 193, 193, 194, 198, 198, 227, 229, 229, 234, 234, 238, 238, 241, 248, 248], "ζ = 1/2": [88, 98, 104, 116, 150, 152, 157, 163, 175, 184, 188, 196, 202, 205, 220, 226, 226, 234, 238, 241, 241, 245, 248, 250]}, "(0, 0, ζ)": {"ζ = 0": [0, 0, 0, 127, 127, 140, 171, 171, 175, 175, 186, 191, 191, 197, 221, 227, 227, 239, 244, 244, 250, 256, 256, 263], "ζ = 1/8*": [27, 27, 60, 129, 129, 140, 167, 167, 176, 176, 188, 190, 190, 200, 219, 222, 222, 240, 247, 247, 251, 259, 259, 261], "ζ = 1/4": [55, 55, 115, 134, 134, 141, 159, 159, 178, 178, 188, 188, 191, 200, 213, 213, 215, 242, 252, 252, 254, 255, 263, 263], "ζ = 3/8*": [83, 83, 128, 128, 147, 158, 158, 162, 176, 176, 188, 188, 190, 197, 202, 202, 210, 233, 254, 258, 258, 258, 264, 264], "ζ = 1/2": [109, 109, 109, 109, 163, 163, 168, 168, 168, 168, 193, 193, 193, 193, 203, 203, 208, 208, 257, 257, 262, 262, 262, 262]}}, "density_of_states": {"bin_width_cm-1": 20, "percent_of_modes": [0, 0, 1, 1, 3, 6, 7, 9, 11, 18, 11, 9, 22, 2]}, "mean_frequency_cm-1": 191, "mean_frequency_by_element_cm-1": {"Zr": 175, "Ni": 196}, "debye_temperature_of_the_mean_frequency_K": 366, "widest_gap_cm-1": 0, "zero_point_energy_meV_per_atom": 35.5, "vibrational_free_energy_meV_per_atom": {"50 K": 35, "100 K": 33, "200 K": 18, "298 K": -7, "600 K": -127, "1000 K": -345}, "vibrational_entropy_J_per_K_mol_atoms": {"50 K": 1.5, "100 K": 7.6, "200 K": 20.1, "298 K": 29.0, "600 K": 45.8, "1000 K": 58.4}, "isochoric_heat_capacity_J_per_K_mol_atoms": {"50 K": 4.3, "100 K": 13.9, "200 K": 21.2, "298 K": 23.2, "600 K": 24.5, "1000 K": 24.8}, "isochoric_specific_heat_at_298_K_J_per_g_K": 0.347, "mean_on_site_force_constant_N_per_m": {"Zr": 179, "Ni": 141}, "rms_displacement_along_one_axis_at_298_K_Å": {"Zr": 0.064, "Ni": 0.07}, "rms_displacement_along_one_axis_at_0_K_Å": {"Zr": 0.034, "Ni": 0.04}, "rms_displacement_by_axis_at_298_K_Å": {"Zr": {"c": 0.067, "perpendicular to c": 0.062}, "Ni": {"c": 0.068, "perpendicular to c": 0.071}}}, "structure": {"cell": {"a": 5.269, "c": 4.267}, "sites": [["Zr", "2c", "1/3", "2/3", 0.25], ["Ni", "6h", 0.8448, 0.6896, 0.25]], "relaxed_in": "r²SCAN", "starting_structure": "a measured one from the Crystallography Open Database"}, "ground_state": {"method": "r²SCAN", "program": "dft", "energy_above_hull_meV_per_atom": 0, "magnetic_order": "none"}, "notes_on_the_results": {"notes": ["The zone's boundary is listed only where a wave doubles the cell. The softest mode there has 73% of its kinetic energy on Ni and 27% on Zr, and moves the atoms mostly perpendicular to c. Ni moves furthest.", "The spectrum has no gap wider than 6 cm⁻¹."]}, "run_times": {"this_property": ["r²SCAN single point (8 atoms, 1,200 k-points): 16 s on 4 vCPUs (AMD EPYC).", "r²SCAN single point, 20 runs: from 25 s (8 atoms, 1,200 k-points) to 3.6 min (32 atoms, 300 k-points) on 16 vCPUs (AMD EPYC), summing to 33 min.", "phonopy, phonon spectrum and thermal properties from given force constants (8 atoms): 1 s on 4 vCPUs (AMD EPYC).", "phonopy, phonon density of states from given force constants (8 atoms): 1 s on 4 vCPUs (AMD EPYC).", "phonopy, phonon dispersion from given force constants (8 atoms): 1 s on 4 vCPUs (AMD EPYC).", "Together these used 8.9 vCPU-hours."]}}